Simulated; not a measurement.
{"property": "binding energies and charge levels of a defect pair", "host": "4H-SiC", "formula": "SiC", "space_group": "P6_3mc", "defect": "Ge on a site of Si next to a vacancy of C", "symbol": "Ge_Si–v_C", "method": "The defects' values and the gaps are calculated by DFT, and not measured. The main ones are the hybrid HSE06's, with r²SCAN's beside them where those were obtained. The program is the DFT code, a plane-wave PAW code, at 420 eV, with one mean-value k-point in each supercell. In every functional the cell is held at r²SCAN's lattice, and the host's sites and the distances between them are r²SCAN's. At each charge r²SCAN relaxed many starts in the small cell (sites, bonds made or broken, spins and random moves), and the best of those in the main cell. HSE06 then relaxed the best few at the charges that might be stable, with further starts where a carrier might settle on one atom. In the main cell the lowest states' energies add r²SCAN's change from that k-point to a 2×2×2 mesh. Charged cells have Kumagai and Oba's correction (Phys. Rev. B 89, 195205), by our own code, with the static permittivity. Band edges are the perfect crystal's in the same functional, a hybrid's from a coarse mesh plus r²SCAN's change to a fine one, and they aren't shifted to the measured gap. As a check of the size, r²SCAN's lowest structures were relaxed again in the large cell. There is no spin–orbit coupling, dispersion term or vibrational energy. Each run's spin is collinear and fixed. Open shells with no net spin were tried only on dangling bonds in a covalent crystal, or where some moments had turned over by themselves. Holes on separate anions were mostly tried only with parallel spins, so their net spin is undecided.", "known_error": "Against 60 measured levels of pairs, most of them in Si and none a deep one in an oxide, this method's HSE06 missed by 0.09 eV on average and by at most 0.42, so close levels or spins may be in the wrong order, and 14 of the 60 came out metastable or at or beyond a band's edge. Against 18 measured binding energies HSE06 missed by 0.21 eV on average and by at most 0.74, nearly always binding too strongly. Other functionals' values weren't checked against measurements. Levels in wide-gap oxides and nitrides are probably less sure, since they move with the share of exact exchange. The large cell moved about 95% of r²SCAN's levels and bindings by 0.09 eV or less, though it tends to move a layered host's further. Searching 61 defects again, with three times the random moves, found a lower state in HSE06 for 5 of them, by 0.2 to 0.5 eV, and at 7 of 183 stable charges.", "definitions": "The two parts are nearest neighbours of their kinds of site, and an interstitial lies beside its partner or on an atom beside it. A binding energy is the separate parts' energy less the pair's, so it's positive where they attract. At a fixed charge the parts share it in the cheapest way that their counted states allow, which may leave a hole (h⁺) or an electron (e⁻) to the crystal. At a given Fermi level each has its own stable charge, and electrons come and go at that level. A neutral defect is the lowest of its neutral state and its charged ones with their carriers given to the crystal, at the band's edge or self-trapped. Each charge has the lowest sites, shape and spin that were found for it, so a level may join states on unlike sites. Levels are thermodynamic. Stable charges, structures and unlabelled values are HSE06's. A level at or just beyond an edge is of a localised state, and may lie inside the real gap, above all where HSE06's is too narrow. Another functional's values are for the same charges, from its own valence band, and may lie outside its own gap. They're left out where no such state was obtained in it, or its lowest isn't counted. A state isn't counted if a carrier has over 30% of its weight spread on the far half of the atoms, so shallow, hydrogen-like levels are missing, and such a donor or acceptor shows as charged across the gap. Nor is one in which the host breaks down at an extreme charge, by joining its anions with more holes than the parts bring or by further atoms leaving their sites, though most that have a milder charge's shape do count, as do most pairs with v_O at +2. Such states weren't searched in full. A state's energy is its cell's less the perfect cell's, with its electrons exchanged at the valence band's top and no reservoir for its atoms. Its nearest atoms are in Å from its middle. An atom's moment is the spin in its share of the cell, which can be a neighbour's dangling bond's. A small v is a vacancy.", "notes_with_values_in_HSE06_unless_they_name_another_method": [], "band_gap_eV": {"HSE06": 3.14, "r2SCAN": 2.6}, "binding_energies": {"at_fixed_charge": [{"reaction": "Ge_Si(0) + v_C(+2) → Ge_Si–v_C(+2)", "binding_eV": {"HSE06": 0.49, "r2SCAN": 0.49, "r2SCAN_in_the_large_cell": 0.48}}, {"reaction": "Ge_Si(0) + v_C(+1) → Ge_Si–v_C(+1)", "binding_eV": {"HSE06": 0.51, "r2SCAN": 0.52, "r2SCAN_in_the_large_cell": 0.51}}, {"reaction": "Ge_Si(0) + v_C(0) → Ge_Si–v_C(0)", "binding_eV": {"HSE06": 0.55, "r2SCAN": 0.57, "r2SCAN_in_the_large_cell": 0.56}}, {"reaction": "Ge_Si(0) + v_C(-1) → Ge_Si–v_C(-1)", "binding_eV": {"HSE06": 0.59, "r2SCAN": 0.61, "r2SCAN_in_the_large_cell": 0.63}}, {"reaction": "Ge_Si(0) + v_C(-2) → Ge_Si–v_C(-2)", "binding_eV": {"HSE06": 0.62, "r2SCAN": 0.64, "r2SCAN_in_the_large_cell": 0.62}}], "by_fermi_level_in_HSE06": [{"fermi_level": "the valence band's top", "reaction": "Ge_Si(0) + v_C(+2) → Ge_Si–v_C(+2)", "binding_eV": {"HSE06": 0.49}}, {"fermi_level": "mid-gap", "reaction": "Ge_Si(0) + v_C(+2) → Ge_Si–v_C(+2)", "binding_eV": {"HSE06": 0.49}}, {"fermi_level": "the conduction band's bottom", "reaction": "Ge_Si(0) + v_C(-2) → Ge_Si–v_C(-2)", "binding_eV": {"HSE06": 0.62}}], "between_neutral_defects_in_HSE06": {"binding_eV": {"HSE06": 0.55}, "with_their_carriers_in_the_crystal": []}, "further_apart_in_r2SCAN": {"charge": 0, "about": "Some pairings beyond nearest neighbours, on the nearest pair's kinds of site, each relaxed once at its spin, with no search. A negative energy means that it's bound more strongly.", "pairings": [{"sites_apart_Å": 3.61, "energy_above_the_nearest_pair_eV": {"r2SCAN": 0.57}}]}}, "stable_charges_in_HSE06": [2, 1, 0, -1, -2], "charge_transition_levels": [{"transition": "(+2/+1)", "above_valence_band_eV": {"HSE06": 1.64, "r2SCAN": 1.18, "r2SCAN_in_the_large_cell": 1.18}, "below_conduction_band_in_HSE06_eV": 1.5}, {"transition": "(+1/0)", "above_valence_band_eV": {"HSE06": 1.71, "r2SCAN": 1.4, "r2SCAN_in_the_large_cell": 1.38}, "below_conduction_band_in_HSE06_eV": 1.43}, {"transition": "(0/-1)", "above_valence_band_eV": {"HSE06": 2.67, "r2SCAN": 2.2, "r2SCAN_in_the_large_cell": 2.19}, "below_conduction_band_in_HSE06_eV": 0.47}, {"transition": "(-1/-2)", "above_valence_band_eV": {"HSE06": 2.71, "r2SCAN": 2.32, "r2SCAN_in_the_large_cell": 2.34}, "below_conduction_band_in_HSE06_eV": 0.43}], "parts_alone": {"Ge_Si": {"stable_charges_in_HSE06": [0], "charge_transition_levels": []}, "v_C": {"stable_charges_in_HSE06": [2, 1, 0, -1, -2], "charge_transition_levels": [{"transition": "(+2/+1)", "above_valence_band_eV": {"HSE06": 1.66, "r2SCAN": 1.21, "r2SCAN_in_the_large_cell": 1.21}, "below_conduction_band_in_HSE06_eV": 1.48}, {"transition": "(+1/0)", "above_valence_band_eV": {"HSE06": 1.75, "r2SCAN": 1.45, "r2SCAN_in_the_large_cell": 1.42}, "below_conduction_band_in_HSE06_eV": 1.39}, {"transition": "(0/-1)", "above_valence_band_eV": {"HSE06": 2.72, "r2SCAN": 2.23, "r2SCAN_in_the_large_cell": 2.26}, "below_conduction_band_in_HSE06_eV": 0.42}, {"transition": "(-1/-2)", "above_valence_band_eV": {"HSE06": 2.74, "r2SCAN": 2.35, "r2SCAN_in_the_large_cell": 2.34}, "below_conduction_band_in_HSE06_eV": 0.4}]}}, "states": [{"method": "HSE06, with r²SCAN's change to the finer mesh in its energy", "charge": 2, "stable_for_fermi_levels_eV": [0.0, 1.64], "net_spin_μB": 0, "structure": "One Ge lies on a 4-fold site of Si, with 3 C at 1.95 Å. A 4-fold site of C is empty, 1.85 Å from the Ge.", "energy_eV": {"HSE06": -3406.235}, "of_which_Kumagai_Oba_correction_eV": 0.604, "nearest_atoms": ["Ge 0.75 0.43 0.31", "C 2.34 -0.48 -0.34", "C 0.76 2.27 -0.35", "C 0.77 0.44 2.26", "Si -2.40 0.53 0.38", "Si -0.74 -2.34 0.38", "Si -0.75 -0.43 -2.45"], "next_state_found": {"method": "HSE06, with r²SCAN's change to the finer mesh in its energy", "higher_by_eV": {"HSE06": 0.09}, "net_spin_μB": 0, "structure": "One Ge lies on a 4-fold site of Si, with 3 C at 1.94 Å. A 4-fold site of C is empty, 1.88 Å from the Ge."}}, {"method": "HSE06, with r²SCAN's change to the finer mesh in its energy", "charge": 1, "stable_for_fermi_levels_eV": [1.64, 1.71], "net_spin_μB": 1, "structure": "One Ge lies on a 4-fold site of Si, with 3 C at 1.95 to 2.02 Å. A 4-fold site of C is empty, 1.81 Å from the Ge. Its largest moments, in μB, are 0.17 on Si, 0.16 on Si, 0.14 on Ge and 0.12 on Si.", "energy_eV": {"HSE06": -3404.596}, "of_which_Kumagai_Oba_correction_eV": 0.147, "nearest_atoms": ["Ge 0.75 0.43 0.25", "C 2.39 -0.47 -0.29", "C 0.79 2.31 -0.30", "Si -2.37 0.41 0.44", "Si -0.82 -2.26 0.45", "Si -0.67 -0.38 -2.23", "C 0.75 0.43 2.27"], "next_state_found": {"method": "HSE06, with r²SCAN's change to the finer mesh in its energy", "higher_by_eV": {"HSE06": 0.03}, "net_spin_μB": 1, "structure": "One Ge lies on a 4-fold site of Si, with 3 C at 1.96 Å. A 4-fold site of C is empty, 1.91 Å from the Ge. Its largest moments, in μB, are 0.37 on Ge."}}, {"method": "HSE06, with r²SCAN's change to the finer mesh in its energy", "charge": 0, "stable_for_fermi_levels_eV": [1.71, 2.67], "net_spin_μB": 0, "structure": "One Ge lies on a 4-fold site of Si, with 3 C at 1.96 to 2.09 Å. A 4-fold site of C is empty, 1.76 Å from the Ge.", "energy_eV": {"HSE06": -3402.883}, "of_which_Kumagai_Oba_correction_eV": 0, "nearest_atoms": ["Ge 0.74 0.43 0.19", "Si -2.30 0.27 0.53", "Si -0.92 -2.14 0.53", "Si -0.57 -0.33 -2.07", "C 2.43 -0.46 -0.24", "C 0.82 2.34 -0.24", "C 0.74 0.43 2.28"], "next_state_found": {"method": "HSE06, with r²SCAN's change to the finer mesh in its energy", "higher_by_eV": {"HSE06": 0.1}, "net_spin_μB": 0, "structure": "One Ge lies on a 4-fold site of Si, with 3 C at 1.94 to 2.02 Å. A 4-fold site of C is empty, 1.79 Å from the Ge."}}, {"method": "HSE06, with r²SCAN's change to the finer mesh in its energy", "charge": -1, "stable_for_fermi_levels_eV": [2.67, 2.71], "net_spin_μB": 1, "structure": "One Ge lies on a 4-fold site of Si, with 3 C at 1.99 to 2.02 Å. A 4-fold site of C is empty, 1.80 Å from the Ge. Of the host's other atoms, these have drawn together: Si–Si from 3.08 to 2.56 Å. Its largest moments, in μB, are 0.36 on Si and 0.10 on Ge.", "energy_eV": {"HSE06": -3400.213}, "of_which_Kumagai_Oba_correction_eV": 0.174, "nearest_atoms": ["Ge 0.03 -0.01 -0.90", "Si -0.19 1.55 1.58", "Si -1.52 -0.63 1.60", "Si 1.54 -0.86 1.51", "C 1.60 -0.92 -1.69", "C -0.03 1.84 -1.68", "C -1.61 -0.90 -1.67"], "next_state_found": {"method": "HSE06, with r²SCAN's change to the finer mesh in its energy", "higher_by_eV": {"HSE06": 0.07}, "net_spin_μB": 1, "structure": "One Ge lies on a 4-fold site of Si, with 3 C at 1.98 to 2.05 Å and 1 Si at 2.61 Å. A 4-fold site of C is empty, 1.80 Å from the Ge. Its largest moments, in μB, are 0.24 on Si, 0.22 on Si and 0.11 on Si."}}, {"method": "HSE06, with r²SCAN's change to the finer mesh in its energy", "charge": -2, "stable_for_fermi_levels_eV": [2.71, 3.14], "net_spin_μB": 0, "structure": "One Ge lies on a 4-fold site of Si, with 3 C at 1.99 to 2.04 Å and 1 Si at 2.56 Å. A 4-fold site of C is empty, 1.80 Å from the Ge. Of the host's other atoms, these have drawn together: Si–Si from 3.08 to 2.48 Å and Si–Si from 3.08 to 2.48 Å.", "energy_eV": {"HSE06": -3397.501}, "of_which_Kumagai_Oba_correction_eV": 0.67, "nearest_atoms": ["Ge 0.05 0.84 0.33", "Si 1.00 -1.53 0.07", "Si 0.10 -0.93 -2.17", "Si -1.45 -1.83 0.37", "C 1.57 1.93 -0.36", "C -0.06 0.98 2.32", "C -1.60 1.84 -0.33"], "next_state_found": {"method": "HSE06, with r²SCAN's change to the finer mesh in its energy", "higher_by_eV": {"HSE06": 0.05}, "net_spin_μB": 0, "structure": "One Ge lies on a 4-fold site of Si, with 3 C at 1.98 to 2.02 Å and 1 Si at 2.62 Å. A 4-fold site of C is empty, 1.81 Å from the Ge. Of the host's other atoms, these have drawn together: Si–Si from 3.08 to 2.48 Å and Si–Si from 3.08 to 2.47 Å."}}, {"method": "HSE06, with r²SCAN's change to the finer mesh in its energy", "charge": -3, "stable_for_fermi_levels_eV": null, "net_spin_μB": 1, "structure": "One Ge lies on a 4-fold site of Si, with 3 C at 2.05 to 2.07 Å. A 4-fold site of C is empty, 1.66 Å from the Ge. Of the host's other atoms, these have drawn together: Si–Si from 3.08 to 2.56 Å. Its largest moments, in μB, are 0.21 on Si, 0.15 on Si and 0.12 on Si.", "energy_eV": {"HSE06": -3393.489}, "of_which_Kumagai_Oba_correction_eV": 1.468}], "search": {"charges_tried": [-4, -3, -2, -1, 0, 1, 2, 3, 4], "r2SCAN_relaxations_in_the_small_cell": 454, "r2SCAN_relaxations_in_the_main_cell": 110, "HSE06_relaxations": 29}, "host_crystal": {"lattice": "relaxed in r²SCAN", "primitive_cell_Å": ["3.0775 0.0000 0.0000", "-1.5388 2.6652 0.0000", "0.0000 0.0000 10.0765"], "atoms_Å": ["Si 0.0000 0.0000 10.0762", "Si 0.0000 0.0000 5.0380", "Si 0.0000 1.7768 2.5194", "Si 1.5388 0.8884 7.5577", "C 0.0000 0.0000 1.8885", "C 0.0000 0.0000 6.9268", "C 0.0000 1.7768 4.4143", "C 1.5388 0.8884 9.4526"], "static_permittivity_in_r2SCAN_xx_yy_zz": [9.7, 9.7, 10.4], "supercells": {"small": {"atoms": 96, "nearest_image_Å": 10.7}, "main": {"atoms": 160, "nearest_image_Å": 12.3, "matrix": [[0, 4, 0], [2, -1, -1], [-5, -2, 0]], "k_point": [0.188, 0.145, 0.25]}, "large": {"atoms": 320, "nearest_image_Å": 15.9}}}, "run_times": ["search of many r²SCAN relaxations, four at a time, in the small cell, 13 runs (95 to 96 atoms): 565 to 1,008 s each on 16 vCPUs (AMD EPYC).", "r²SCAN relaxation, in the main cell, 112 runs: 24 to 189 s each on 8 vCPUs (AMD EPYC, Intel Xeon).", "HSE06 band edges, in the primitive cell (8 atoms): 8 s on 32 vCPUs (AMD EPYC).", "r²SCAN band edges, in the primitive cell, 2 runs (8 atoms): 6 to 10 s each on 32 vCPUs (AMD EPYC).", "HSE06 relaxation, in the main cell, 30 runs: 5 to 14 s each on one H100.", "r²SCAN single point, in the main cell on 2×2×2 k-points, 44 runs: 24 to 92 s each on 16 vCPUs (AMD EPYC).", "r²SCAN single point, in the main cell, 18 runs: 20 to 79 s each on 8 vCPUs (AMD EPYC, Intel Xeon).", "r²SCAN relaxation, in the large cell: 31 s on 32 vCPUs (AMD EPYC).", "r²SCAN relaxation, in the large cell, 5 runs: 4 to 7 s each on one H100."]}